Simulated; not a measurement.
{"formula": "Sr2AgAu6Ga", "space_group": "C2/m", "property": "electric field gradients and quadrupole couplings", "method": {"name": "r²SCAN", "program": "dft", "known_error": "These runs use's own PAW data, which differ from the ground state's."}, "notes": ["The gradients are for atoms at rest. Vzz is the tensor's principal value of largest size. A coupling is the size of eQVzz/h, for the isotope's tabulated quadrupole moment Q (Stone, IAEA, INDC(NDS)-0833, 2021). A site's number counts its element's sites in the structure's order.", "Spin–orbit coupling is left out, which can move the gradients at and beside Au. In our tests it moved some heavy elements' by next to nothing, and Bi's in Bi₂Se₃ by over half."], "caution": "Some of these results are doubtful; see the notes after them.", "values": {"sites": {"Sr": {"Vzz_1e21_V_per_m2": 0.98, "asymmetry": 0.17, "isotope": "87Sr", "quadrupole_coupling_size_MHz": 7.19, "highest_NQR_line_MHz": 1.2}, "Ag": {"Vzz_1e21_V_per_m2": -12.0, "asymmetry": 0.39}, "Au1": {"Vzz_1e21_V_per_m2": -23.3, "asymmetry": 0.22, "Vzz_axis": "at 27° to its shortest bond (to Ga)", "isotope": "197Au", "quadrupole_coupling_size_MHz": 308, "highest_NQR_line_MHz": 155}, "Au2": {"Vzz_1e21_V_per_m2": -24.9, "asymmetry": 0.12, "Vzz_axis": "at 38° to its shortest bond (to Ga)", "isotope": "197Au", "quadrupole_coupling_size_MHz": 329, "highest_NQR_line_MHz": 165}, "Ga": {"Vzz_1e21_V_per_m2": -6.22, "asymmetry": 0.21, "isotope": "69Ga", "quadrupole_coupling_size_MHz": 25.7, "highest_NQR_line_MHz": 13.0}}}, "structure": {"cell": {"a": 12.663, "b": 5.506, "c": 9.093, "beta": 131.75}, "sites": [["Sr", "4i", 0.264, 0, 0.8105], ["Ag", "2a", 0, 0, 0], ["Au", "4i", 0.2497, 0, 0.3916], ["Au", "8j", -0.0026, 0.2485, 0.7354], ["Ga", "2d", 0, 0.5, 0.5]], "relaxed_in": "r²SCAN", "starting_structure": "a calculated one from the Alexandria database"}, "ground_state": {"method": "r²SCAN", "program": "dft", "energy_above_hull_meV_per_atom": 84, "magnetic_order": "none"}, "notes_on_the_results": {"notes": ["By Löwdin's projections in the DFT code, Au1's d orbitals hold 9.73 electrons, and dxy + dx²−y² − (dxz + dyz)/2 − dz² is +0.05, with z along the axis of Vzz; Au2's d orbitals hold 9.69 electrons, and dxy + dx²−y² − (dxz + dyz)/2 − dz² is +0.06, with z along the axis of Vzz. These counts move charge from anions to cations, so they compare only between sites with like neighbours, and to about 0.03 electron. A positive imbalance makes Vzz more positive, but uneven p orbitals, which aren't counted, often outweigh it.", "The gradient at Au1 and Au2 is less sure than the known error says. Those of linear gold(I) were 11 to 38% too small, and those of square-planar gold(III) up to 1.9 mm/s off, most of all where the measured one is near zero.", "At Sr, Ag and Ga, a coarser mesh of k-points may change the gradient by up to a quarter, or by 0.04 × 10²¹ V/m² where it is small."]}, "run_times": {"this_property": ["r²SCAN single point with electric field gradients (10 atoms, 1,620 k-points): 66 s on 16 vCPUs (Intel Xeon).", "r²SCAN single point with electric field gradients on a coarser k-mesh as a check (10 atoms, 864 k-points): 70 s on 16 vCPUs (Intel Xeon).", "r²SCAN single point (10 atoms, 384 k-points): 27 s on 16 vCPUs (Intel Xeon).", "Together these used 43 vCPU-minutes."]}}